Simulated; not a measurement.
{"formula": "CdSe6Br2", "space_group": "C2/m", "property": "refractive index and optical absorption", "method": {"name": "r²SCAN+rVV10 by independent particles, moved to HSE06's gap, without excitons, local fields, phonons or spin–orbit coupling", "program": "dft", "known_error": "In our tests on 54 crystals with direct gaps over 1.2 eV, it missed the refractive index measured below the gap by 3% on average, while Abbe numbers were about a quarter too high, and absorption near the edge was often only half the measured."}, "notes": ["Local fields would lower the index and the absorption most for light polarised perpendicular to its layers. In our tests on four layered semiconductors, that index less the one within the layers was 0.2 to 0.6 too high, so a large birefringence may be half the real one, and a small one many times too small or of the wrong sign.", "The onsets share the error of HSE06's gap. In our tests on 150 semiconductors to which it gave 1 to 4 eV, HSE06 missed the measured gap by 0.3 eV on average, and was up to about 1 eV too narrow in ionic ones.", "Coordinates of k are in the reciprocal axes of the conventional cell.", "The remaining notes are on the crystal's structure and ground state.", "The gap in r²SCAN+rVV10 is typically 20 to 30% too narrow, by our tests."], "values": {"refractive_index_at_long_wavelengths": 2.55, "electronic_permittivity": 6.53, "refractive_index_at_589_nm": 2.85, "refractive_index_at_589_nm_by_polarisation": {"along c": 2.73, "perpendicular to the bc plane": 2.81, "along b": 2.99}, "birefringence_at_long_wavelengths": 0.329, "birefringence_at_589_nm": 0.265, "abbe_number": null, "onset_of_direct_absorption_at_1_per_μm_eV": 2.24, "onset_above_band_gap_eV": 0.15, "onset_of_direct_absorption_at_10_per_μm_eV": 2.69, "direct_absorption_at_589_nm_per_μm": 0, "efficiency_of_an_ideal_solar_cell_0.5_μm_thick_by_direct_absorption_percent": 15.8}, "structure": {"cell": {"a": 9.142, "b": 13.301, "c": 4.133, "beta": 98.39}, "sites": [["Cd", "2a", 0, 0, 0], ["Se", "4i", 0.3074, 0, 0.1785], ["Se", "8j", 0.127, 0.3562, 0.1074], ["Br", "4h", 0, 0.1423, 0.5]], "relaxed_in": "r²SCAN+rVV10", "starting_structure": "a calculated one from the Alexandria database"}, "ground_state": {"method": "r²SCAN+rVV10", "program": "dft", "energy_above_hull_meV_per_atom": 41, "magnetic_order": "none"}, "notes_on_the_results": {"notes": ["Every transition is moved up by 0.65 eV, which makes the least direct gap 2.24 eV, as in HSE06. The band gap in HSE06 is 2.10 eV, and without phonons nothing is absorbed between the two.", "The transition across r²SCAN+rVV10's least direct gap, at a point near k = (0.2, 1, 0.2), is weak: its Kane energy 2|p|²/m is 0.46 eV, as a mean over polarisations. The first transition at that point whose mean Kane energy is 1 eV or more lies 1.22 eV higher.", "Some polarisation reaches 1 per μm at 2.24 eV, and at 2.59 eV all of them do, a spread of 0.35 eV. The first polarisation lies nearly perpendicular to the ab plane and the last along b, 90° apart.", "Up to 9 eV, the mean ε₂, smoothed by 0.1 eV, has peaks of 1.8 at 2.7 eV, 11 at 4.5 eV and 7.4 at 7.8 eV.", "The mean index rises by 0.2857 from 656 to 486 nm, for an Abbe number of 6.5, which doesn't count, since the crystal absorbs at or near those wavelengths.", "Sunlight (AM1.5G) offers 12.5 mA/cm² above the band gap of 2.10 eV, of which a film 500 nm thick on a mirror, with no reflection at its front, absorbs 9.6 by direct transitions. With only the radiative loss of a perfect absorber with that gap, a film's efficiency would be 15.8%."]}, "run_times": {"this_property": ["HSE06 single point with band energies (9 atoms, 64 k-points, bands at 7 k-points): 42 s on 16 vCPUs (Intel Xeon).", "r²SCAN+rVV10 single point with independent-particle optics (9 atoms, 72 k-points, 36-point k-mesh for the optics, 110 bands, k·p interpolation between the k-points): 84 s on 4 vCPUs (Intel Xeon).", "r²SCAN+rVV10 single point with independent-particle optics (9 atoms, 72 k-points, 1 k-point for the optics, 17 empty bands): 42 s on 4 vCPUs (Intel Xeon).", "Together these used 20 vCPU-minutes."]}}